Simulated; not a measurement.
{"formula": "InTiF5", "space_group": "Immm", "property": "second-order optical susceptibility", "method": {"name": "the symmetry of the structure as r²SCAN+U (U = 1.4 eV on Ti) relaxed it, within 0.03 Å", "program": "dft", "known_error": "It is exact for that structure, but the relaxation can lose a weak distortion, and can't find one that the starting structure's symmetry forbids."}, "notes": ["The remaining notes are on the crystal's structure and ground state.", "In our tests on five chlorides and bromides, the gap in r²SCAN with a U was up to 1.5 eV too narrow. We have tested no fluoride, whose gap may be several eV too narrow."], "structure": {"cell": {"a": 3.913, "b": 7.67, "c": 8.95}, "sites": [["In", "2a", 0, 0, 0], ["Ti", "2c", 0.5, 0.5, 0], ["F", "2d", 0.5, 0, 0.5], ["F", "4h", 0, 0.2421, 0.5], ["F", "4i", 0, 0, 0.2949]], "relaxed_in": "r²SCAN+U (U = 1.4 eV on Ti)", "starting_structure": "a calculated one from the Alexandria database"}, "values": {"powder_d_pm_per_V": 0.0, "largest_d_with_pump_and_harmonic_polarised_alike_pm_per_V": 0.0}, "ground_state": {"method": "r²SCAN+U", "program": "dft", "energy_above_hull_meV_per_atom": 85, "magnetic_order": "none"}, "notes_on_the_results": {"notes": ["It is zero, since the crystal has an inversion centre.", "The remaining notes are on the crystal's structure and ground state.", "The crystal's relaxation began in space group Imm2 with 7 atoms in the primitive cell, and ended within 0.03 Å of the higher symmetry of space group Immm."]}}